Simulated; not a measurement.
{"formula": "CsCl", "space_group": "Pm-3m", "property": "relaxed structure and ground state", "method": {"name": "PBE+D3", "program": "dft", "in_general": "The crystal is relaxed with density functional theory in a plane-wave PAW code, using PBE+D3, with spin. That is PBE, a GGA functional, with the D3(BJ) correction for dispersion forces. DFT starts from a learned potential's guess (PET-MAD or PET-OMat) where that lies near the starting structure, and from the starting structure too where the guess goes far. A few collinear magnetic orders are tried wherever a moment survives, and the relaxation keeps the starting symmetry unless such an order lowers it. All this is at 0 K, for perfectly ordered crystals, without zero-point energy, spin–orbit coupling or a Hubbard U."}, "values": {"volume_Å3_per_atom": 35.26, "density_g_per_cm3": 3.96, "formation_energy_eV_per_atom": -2.112, "band_gap_eV": 5.24, "least_direct_gap_eV": 5.24, "magnetic_order": "none"}, "structure": {"cell": {"a": 4.132}, "sites": [["Cs", "1a", 0, 0, 0], ["Cl", "1b", 0.5, 0.5, 0.5]], "relaxed_in": "PBE+D3", "starting_structure": "a measured one from the Crystallography Open Database", "before_relaxation": {"space_group": "Pm-3m", "cell": {"a": 4.115}, "sites": [["Cs", "1a", 0, 0, 0], ["Cl", "1b", 0.5, 0.5, 0.5]]}}, "measured": ["Measured at an unlisted temperature: a = 4.123 Å (Wyckoff, Crystal Structures, volume 1, 1963; COD 9008789). The relaxed volume is 0.7% larger.", "The calculation began from the structure of COD 9009743 (the Crystallography Open Database).", "That cell is probably in kX units, and so 0.2% too short, which makes its volume 0.6% too small."], "notes_on_the_results": {"notes": ["Relaxed CsCl: space group Pm-3m, 2 atoms in the primitive cell, 35.26 Å³ per atom, 3.96 g/cm³", "Neighbours: Cs has 8 Cl at 3.58 Å [CsCl₈ cube]. Cl has 8 Cs at 3.58 Å.", "Formation energy: −2.112 eV per atom, from bcc Cs (space group Im-3m) and Cl₂ molecules.", "Magnetism: no moments survive from a start with parallel spins.", "Band gap (PBE+D3): 5.24 eV, direct, at Γ."]}, "run_times": {"this_calculation": ["PBE+D3 single point (2 atoms, 128 k-points, spin-polarised): 1 s on 4 vCPUs (Intel Xeon).", "PBE+D3 relaxation, 2 runs (2 atoms): 1 s (128 k-points, 4 steps) and 1 s (9×9×9 k-mesh, 2 steps) on 4 vCPUs (Intel Xeon).", "PBE+D3 single point with band energies, 2 runs (2 atoms, 128 k-points): 1 s (bands at 48 k-points) and 1 s (bands at 2 k-points) on 4 vCPUs (Intel Xeon).", "s-dftd3, D3 dispersion energies at several volumes (2 atoms): 2 s on 4 vCPUs (AMD EPYC).", "Together these used 28 vCPU-seconds."]}}